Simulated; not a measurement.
{"formula": "GdRhO3", "space_group": "Pnma", "property": "band gap", "method": {"name": "HSE06, without phonons or spin–orbit coupling", "program": "dft", "known_error": "In our tests on 13 compounds of Ru, Rh or Os without moments, to which it gave under 2.3 eV, HSE06's gap was always wider than the measured one, by 0.35 eV on average."}, "notes": ["HSE06 with spin–orbit coupling isn't set up here for magnets.", "The remaining notes are on the crystal's structure and ground state.", "r²SCAN can choose the wrong magnetic order, or give one to a crystal that really has none."], "caution": "The crystal's structure or ground state is in some doubt; see the notes after the results.", "structure": {"cell": {"a": 5.788, "b": 7.657, "c": 5.274}, "sites": [["Gd", "4c", 0.0814, 0.25, 0.4719], ["Rh", "4a", 0, 0, 0], ["O", "4c", 0.4556, 0.25, 0.624], ["O", "8d", 0.1925, 0.5581, 0.6797]], "relaxed_in": "r²SCAN", "starting_structure": "a calculated one from the Open Quantum Materials Database"}, "values": {"band_gap_eV": 2.49, "gap_type": "direct", "valence_top_at": "Γ", "conduction_bottom_at": "Γ", "least_direct_gap_eV": 2.49, "band_gap_with_spin_orbit_eV": null}, "ground_state": {"method": "r²SCAN", "program": "dft", "energy_above_hull_meV_per_atom": 0, "band_gap_eV": 1.09, "magnetic_order": "antiferromagnetic", "kind_of_order_is_decided_in_this_method": false}, "notes_on_the_results": {"notes": ["The remaining notes are on the crystal's structure and ground state.", "The magnetic order is undecided, since the lowest states are too close to rank with confidence."]}, "run_times": {"this_property": ["HSE06 single point with band energies (20 atoms, 36 k-points, bands at 6 k-points, spin-polarised): 57 s on 16 vCPUs (Intel Xeon)."]}}